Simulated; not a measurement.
{"title": "HF breaking the last Si–Si back bond of (*Si)Si(OH)₃, on Si(110), with one H on each top Si atom (after 2 H₂O)", "sort": "cleavage of the last back bond", "process": "chemical etching, by neutral molecules or atoms in a vacuum, with no ions, light or solvent", "equation": "(*Si)Si(OH)₃ + HF(g) → *SiH + SiF(OH)₃(g)", "notation": "A star marks an atom that is bound to the rest of the solid, a dot a dangling bond, and (g) one molecule or atom in the gas.", "surface": "Si(110), with one H on each top Si atom. On the reacting Si atom, OH took the place of H. The surface had already been through (*Si)(*SiH)₂Si(OH) + H₂O(g) → (*Si)(*SiH)Si(OH)₂ + *SiH₂. Then came (*Si)(*SiH)Si(OH)₂ + H₂O(g) → (*Si)Si(OH)₃ + *SiH₂. Each earlier step gave the lowest such product that a search found, whatever its barrier.", "molecules": ["HF, hydrogen fluoride"], "series": [{"series": "A molecule breaks one of a surface atom's bonds (the proton's relay: none; the surface: Si(110), with one H on each top Si atom; the site: 1; the bond: to *Si (a back bond); the atom's end groups: (OH)₃; the atom's bonds to the solid: 1; the earlier steps: 2 × H₂O)", "what_changes": "the etchant", "here": "HF"}, {"series": "A molecule breaks one of a surface atom's bonds (the etchant: HF; the proton's relay: none; the atom's end groups: (OH)₃; the atom's bonds to the solid: 1; the earlier steps: 2 × H₂O; the kind of bond: one to the solid)", "what_changes": "the surface and its site", "here": "Si(110), with one H on each top Si atom; site 1; (*Si)Si(OH)₃; bond to *Si (a back bond)"}, {"series": "A molecule breaks one of a surface atom's bonds (the etchant: HF; the proton's relay: none; the surface: Si(110), with one H on each top Si atom; the site: 1; the atom's end groups at first: (OH); the kind of bond: one to the solid; the earlier steps' gas: H₂O)", "what_changes": "the number of earlier steps on that atom, and where an atom has unlike bonds the one that breaks", "here": "2, (*Si)Si(OH)₃, bond to *Si (a back bond)"}], "method": {"slab": "The slab was cut from the bulk crystal, with 5 atomic layers and an H-capped back. The lowest layer and its H are held. For this record DFT relaxed all but the 24 held atoms of the slab's 91 (Si₆₀H₂₈O₃), in a periodic cell of 11.53 by 10.87 Å at 90° (1.25 nm²) that is 27.5 Å high. The cell's sides and the held atoms' places were set beforehand, with our DFT code, another plane-wave PAW code.", "dft": "Plane-wave PAW DFT in VASP 6.6.1, with a cutoff of 500 eV, a 2×2 mesh of k-points shifted from Γ by 0.5 and 0.5 of a step, Gaussian smearing of 0.01 eV and a dipole correction. Each gas is one molecule in a box, at the same cutoff. The PAW datasets are VASP's F_GW_new, H_GW, O_GW_new and Si, whose projectors are applied in real space on slabs. Structures were converged on r²SCAN+rVV10's own forces, to 0.03 eV/Å unless a doubt says otherwise, by our optimiser, in which a learned potential only chooses the next point. Each energy is then a single point from a fresh start, with its total moment held at a whole number. Where a closed shell on a slab had orbitals that polarise easily, or a narrow gap, a start with opposed moments was tried too, and a triplet if that won, if the gap was narrow or, in r²SCAN+rVV10, if one atom had filled and empty levels close together. A molecule with a small gap was tried at other total moments. Other methods began from r²SCAN+rVV10's moments, and on a slab kept an open shell's total. The lowest state is given, and that search can miss a lower one. The values in HSE06-D3(BJ), rev-vdW-DF2 and RPBE are such single points on r²SCAN+rVV10's structures, and not those methods' own minima or saddles. RPBE has no dispersion term, so can put a state that dispersion binds, as it does a large adsorbed molecule, far too high. Short launches in RPBE start each run, seed its spins, and print the charges of r²SCAN+rVV10's orbitals, which they then hold still. Their energies and forces, of which VASP can warn, aren't used. HSE06's exact exchange is on VASP's coarser grid (PRECFOCK = Fast), which by an estimate puts about 1% of such cases off by 0.02 to 0.05 eV, or over 10% of a small value.", "search": "Paths were searched with the potential PET-MAD (PET-MAD-S 1.6, learned from r²SCAN without spin), with D3(BJ) added. From 1 choice of reacting atoms it relaxed 114 poses with the bonds half made, tried to climb from 8 of them to saddles, and drove the bonds from 10 other starts, and found 8 paths, repeats included. 5 of the lowest paths were then tried in DFT. The record gives one that runs downhill from the gas if there is one, and otherwise the lowest, preferring those without side reactions. Each saddle has a negative curvature in DFT, and was followed down on both sides. A lower path, or another reaction altogether, may exist. Any barrier between the gas and the path's start wasn't searched for in DFT. Beside those counts, a second search from 24 new starts, with another learned potential, offered DFT two further paths. The path that is given came from it. The lowest product was also sought by a second search, from new starts.", "clusters": "A value “on a cluster” is the slab's in HSE06-D3(BJ), plus the named method's less HSE06-D3(BJ)'s on H13FO3Si5, which is cut from each structure around the reacting atoms, with H on its 9 cut bonds. A gas is its own cluster. Those runs are PySCF's, all-electron and scalar-relativistic (X2C), with density fitting and no counterpoise correction. The functionals are in x2c-TZVPPall with added diffuse functions, and the VV10 and rVV10 terms are evaluated on densities that were converged without them. CCSD(T) is on restricted Hartree–Fock orbitals in x2c-TZVPPall, with a frozen core, and without the empty natural orbitals that MP2 and HSE06 hardly fill. MP2 adds those orbitals and the step to x2c-QZVPPall with diffuse functions, without extrapolating. Whatever the cluster leaves out, such as most of a molecule's binding by dispersion, stays the hybrid's. As a test of the cut, the change from r²SCAN+rVV10 to HSE06-D3(BJ) in the barrier differs by 0.02 eV between cluster and slab, or 2% of that value. In six steps of deposition, ωB97M-V's values on a cluster lay a mean 0.07 eV (6%) from its values on the whole slab in our DFT code, mostly binding more, and 0.19 eV (25%) for one adsorption.", "zero_point_terms": "They are harmonic, from the vibrations of 13 atoms at and around the reacting bonds, with all the others held. DFT's are from central differences of 0.03 Å, which soften the turning of an X–H, so that a free H₂'s or HF's reads up to about 200i cm⁻¹. "}, "known_errors": ["Where 17 saddles from the same search were set against experiments, mostly for small molecules on silicon and metals, r²SCAN+rVV10's energy from the gas was off by 0.38 eV on average (70% of their mean size), and too low in 16. Against seven measured activation energies of eliminations from silanes, halodisilanes and germanes in the gas, r²SCAN+rVV10 with zero-point terms was off by 0.18 eV on average (8%), and missed our mark on the changes between like reactions (0.28 eV off, or about 100% of their mean size). On those molecules ωB97M-V (7%) and CCSD(T) (5%) met our marks. The highest step of one atom's removal didn't predict the measured activation energies of eight whole etches of Si and SiO₂, and missed our mark. Three of those, all by halogens or their atoms, had a stage for which no path to a stable product was found, and the other five were off by 0.8 eV on average (about 80%). These checks, and any counts of repeated searches, are from calculations in our DFT code, another code. The quickest 26 of 28 steps that were searched afresh in both codes had the same sort of outcome, though in one a search found only a part of the path. Their r²SCAN+rVV10 barriers and other energies differed by a mean 0.018 eV (under 2%), and by at most 0.05 eV but for two reaction energies (0.13 and 0.28 eV), whose searches probably found different products. The other 2 weren't compared.", "In a random 44 steps with a whole barrier, a harder search from another seed moved that by a mean 0.04 eV (3%), and lowered no highest saddle by over 0.05 eV, but in two it found only a barrier 0.3 or 0.5 eV (5 or 48%) higher. Of eight with a partial or stray path, it lowered one by 1.05 eV (75% of those barriers' mean). Of 11 with no barrier, it gave a saddle in one. ", "Energies are electronic ones, extrapolated to no smearing, with no zero-point, thermal or entropy terms and no spin–orbit coupling. They hold for this slab and coverage, and the slab's size wasn't varied for this case.", "A surface that earlier steps prepared may not be in its lowest form. ", "The earlier steps leave the group in a pit, where its neighbours' new atoms can press on it, and its leaving relieves that strain. "], "reacting_bonds": {"mechanism_searched": "The reacting Si atom gains F, and the Si atom from which it parts gains H.", "site_and_mechanism": "directly", "bonds_to_form": ["Si49–F92", "Si46–H93"], "bonds_to_break": ["F92–H93", "Si49–Si46"]}, "outcome": "One saddle was found on the path.", "values": [{"quantity": "barrier"}, {"quantity": "saddle's energy from the gas"}, {"quantity": "reverse barrier"}, {"quantity": "adsorption energy", "definition": "The energy of the adsorbed complex less that of the reactants apart. It's negative where the gas binds, before it reacts. Only places near the reacting sites were searched.", "eV": {"r²SCAN+rVV10": -0.51, "CCSD(T) on a cluster": -0.42, "HSE06-D3(BJ)": -0.47, "rev-vdW-DF2": -0.47, "RPBE": -0.22, "ωB97M-V on a cluster": -0.46}, "agreement": "The slab's 3 methods with dispersion agree on the sign, and span 0.04 eV, or 8% of r²SCAN+rVV10's value. RPBE, without dispersion, has the same sign as r²SCAN+rVV10.", "zero_point_term_to_add_eV": {"r²SCAN+rVV10": 0.09}}, {"quantity": "reaction energy", "definition": "The energy of the products apart less that of the reactants apart. It's negative where the step releases energy. The surface after was relaxed from this path's end, and may not be in its lowest form.", "eV": {"r²SCAN+rVV10": -2.93, "CCSD(T) on a cluster": -2.89, "HSE06-D3(BJ)": -2.64, "rev-vdW-DF2": -2.73, "RPBE": -3.81, "ωB97M-V on a cluster": -2.89}, "agreement": "The slab's 3 methods with dispersion agree on the sign, and span 0.29 eV, or 10% of r²SCAN+rVV10's value. RPBE, without dispersion, has the same sign as r²SCAN+rVV10.", "zero_point_term_to_add_eV": {"r²SCAN+rVV10": 0.0}}, {"quantity": "reaction energy before anything leaves", "definition": "The energy of the path's end less that of the reactants apart.", "eV": {"r²SCAN+rVV10": -3.24, "CCSD(T) on a cluster": -3.19, "HSE06-D3(BJ)": -2.97, "rev-vdW-DF2": -3.02, "RPBE": -3.49, "ωB97M-V on a cluster": -3.2}, "agreement": "The slab's 3 methods with dispersion agree on the sign, and span 0.27 eV, or 8% of r²SCAN+rVV10's value. RPBE, without dispersion, has the same sign as r²SCAN+rVV10.", "zero_point_term_to_add_eV": {"r²SCAN+rVV10": 0.0}}, {"quantity": "desorption energy of what leaves", "definition": "The energy of the products apart less that of the path's end. It includes the surface's relaxation afterwards, and no barrier to it was searched for.", "eV": {"r²SCAN+rVV10": 0.31, "CCSD(T) on a cluster": 0.3, "HSE06-D3(BJ)": 0.33, "rev-vdW-DF2": 0.28, "RPBE": -0.31, "ωB97M-V on a cluster": 0.31}, "agreement": "The slab's 3 methods with dispersion agree on the sign, and span 0.05 eV, or 16% of r²SCAN+rVV10's value. RPBE, without dispersion, has the opposite sign to r²SCAN+rVV10.", "zero_point_term_to_add_eV": {"r²SCAN+rVV10": 0.0}}], "notes": ["A separate search over sites and conformers found no product of this equation alone that lies more than 0.05 eV below this path's."], "states": {"about": "All of these are r²SCAN+rVV10's, unless a key names another method. An atom's number is its place in the cell, and a bonded neighbour is any atom within about 1.3 times the sum of the covalent radii, which at a saddle can be a mere contact. Energies count from the surface before the step, with any arriving gas far away. An imaginary wavenumber is from DFT's curvature along a direction that the optimiser's model gave, so its size is roughly a lower limit. Stiff vibrations are the harmonic ones above 1300 cm⁻¹, of the atoms around the reacting bonds alone. A slab's gap and edges are those of the whole thin slab at its k-points, surface states and underside included, so they aren't the material's own. Those points omit Γ, so they can overstate even the slab's gap, and serve only to compare states. Where a molecule has no bound empty level, its LUMO is a state of its box. The dipole is the whole cell's, and is positive where its positive end is on top. Bader's charges are left out where their basins were doubtful, and on a slab with covalent bonds between like atoms, where their signs can mislead. Hirshfeld's are on another scale, and are usually several times smaller. ", "in_order": [{"state": "the surface before the step", "is": "a minimum", "lengths_Å": {"Si49–Si46": 2.47}, "stiff_vibrations_per_cm": [3680, 3716, 3812], "bonded_neighbours_Å": {"Si46": "Si37 2.36, Si39 2.37, Si28 2.47, Si49 2.47", "Si49": "O84 1.64, O89 1.64, O86 1.64, Si46 2.47"}, "hirshfeld_charges_e": {"Si46": 0.01, "Si49": 0.43}, "gap_eV": {"r²SCAN+rVV10": 2.07, "HSE06-D3(BJ)": 2.5}, "band_edges_from_the_vacuum_eV": {"r²SCAN+rVV10": {"highest_filled": -5.21, "lowest_empty": -3.14}, "HSE06-D3(BJ)": {"highest_filled": -5.47, "lowest_empty": -2.96}}, "dipole_e_Å": 0.06}, {"state": "the arriving gas", "is": "a molecule of HF", "lengths_Å": {"F92–H93": 0.92}, "stiff_vibrations_per_cm": [4055], "bonded_neighbours_Å": {"F92": "H93 0.92", "H93": "F92 0.92"}, "hirshfeld_charges_e": {"F92": -0.22, "H93": 0.22}, "homo_lumo_gap_eV": {"r²SCAN+rVV10": 9.72, "HSE06-D3(BJ)": 10.73}}, {"state": "the adsorbed complex", "is": "a minimum off the path, the lowest that was found with the gas whole, which may lie at another site", "energy_eV": -0.51, "lengths_Å": {"F92–H93": 0.95, "H93–O89": 1.62, "F92–H85": 1.88}, "stiff_vibrations_per_cm": [3338, 3607, 3702, 3777], "bonded_neighbours_Å": {"H85": "O84 0.97", "O89": "H91 0.96, Si49 1.67", "F92": "H93 0.95", "H93": "F92 0.95"}, "hirshfeld_charges_e": {"H85": 0.13, "O89": -0.23, "F92": -0.2, "H93": 0.14}, "gap_eV": {"r²SCAN+rVV10": 2.06, "HSE06-D3(BJ)": 2.5}, "dipole_e_Å": -0.09}, {"state": "the path's start", "is": "a minimum", "energy_eV": -0.33, "lengths_Å": {"Si49–F92": 3.66, "Si46–H93": 5.17, "F92–H93": 0.94, "Si49–Si46": 2.45}}, {"state": "the saddle", "is": "a saddle", "energy_eV": 1.06, "lengths_Å": {"Si49–F92": 2.31, "Si46–H93": 2.09, "F92–H93": 1.02, "Si49–Si46": 3.28}, "angles_deg": {"H93–F92–Si49": 71, "Si46–Si49–F92": 65, "F92–H93–Si46": 167, "Si49–Si46–H93": 41}, "stiff_vibrations_per_cm": [2217, 3586, 3679, 3850], "bonded_neighbours_Å": {"Si46": "Si37 2.35, Si39 2.37, Si28 2.46", "Si49": "O86 1.61, O89 1.61, O84 1.61", "F92": "H93 1.02", "H93": "F92 1.02"}, "hirshfeld_charges_e": {"Si46": -0.01, "Si49": 0.53, "F92": -0.11, "H93": 0.07}, "gap_eV": {"r²SCAN+rVV10": 1.73, "HSE06-D3(BJ)": 2.18}, "dipole_e_Å": -0.05}, {"state": "the path's end", "is": "a minimum", "energy_eV": -3.24, "lengths_Å": {"Si49–F92": 1.6, "Si46–H93": 1.48, "F92–H93": 2.38, "Si49–Si46": 4.89}, "stiff_vibrations_per_cm": [2226, 3809, 3831, 3873], "bonded_neighbours_Å": {"Si46": "H93 1.48, Si28 2.34, Si37 2.35, Si39 2.35", "Si49": "F92 1.60, O86 1.61, O89 1.62, O84 1.62", "F92": "Si49 1.60", "H93": "Si46 1.48"}, "hirshfeld_charges_e": {"Si46": 0.06, "Si49": 0.57, "F92": -0.16, "H93": -0.07}, "gap_eV": {"r²SCAN+rVV10": 2.13, "HSE06-D3(BJ)": 2.56}, "dipole_e_Å": -0.11}, {"state": "the surface after the step", "is": "a minimum", "lengths_Å": {"Si46–H93": 1.49}, "stiff_vibrations_per_cm": [2180], "bonded_neighbours_Å": {"Si46": "H93 1.49, Si37 2.34, Si28 2.34, Si39 2.34", "H93": "Si46 1.49"}, "hirshfeld_charges_e": {"Si46": 0.06, "H93": -0.07}, "gap_eV": {"r²SCAN+rVV10": 2.12, "HSE06-D3(BJ)": 2.55}, "band_edges_from_the_vacuum_eV": {"r²SCAN+rVV10": {"highest_filled": -5.35, "lowest_empty": -3.23}, "HSE06-D3(BJ)": {"highest_filled": -5.58, "lowest_empty": -3.02}}, "dipole_e_Å": -0.02}, {"state": "the leaving gas", "is": "a molecule of SiH₃O₃F", "lengths_Å": {"Si49–F92": 1.58}, "stiff_vibrations_per_cm": [3858, 3860, 3870], "bonded_neighbours_Å": {"Si49": "F92 1.58, O86 1.62, O89 1.62, O84 1.63", "F92": "Si49 1.58"}, "hirshfeld_charges_e": {"Si49": 0.58, "F92": -0.21}, "homo_lumo_gap_eV": {"r²SCAN+rVV10": 7.48, "HSE06-D3(BJ)": 8.22}}]}, "structures": {"about": "Positions in Å of the reacting groups and the atoms that hold them, with the vacuum along +z. The minima and saddles are r²SCAN+rVV10's. The slab is periodic in its plane, so two bonded atoms may be printed a cell apart.", "the path's start": "Si28 5.77 4.04 11.24; Si37 3.81 1.29 13.03; Si39 7.70 1.30 12.98; Si46 5.75 2.61 13.25; Si49 5.61 2.83 15.69; O84 5.87 1.39 16.44; H85 6.79 1.17 16.65; O86 4.05 3.09 16.11; H88 3.65 2.31 16.51; O89 6.63 3.89 16.43; H91 6.96 3.57 17.28; F92 8.42 2.51 18.01; H93 8.97 2.77 17.30", "the saddle": "Si28 5.76 4.03 11.24; Si37 3.83 1.32 13.03; Si39 7.68 1.32 13.01; Si46 5.74 2.66 13.30; Si49 5.37 2.84 16.55; O84 5.78 1.36 17.03; H85 6.68 1.05 16.84; O86 3.77 2.95 16.66; H88 3.30 2.13 16.48; O89 5.87 4.12 17.39; H91 6.80 4.37 17.30; F92 7.55 2.86 15.79; H93 6.92 2.94 15.00", "the path's end": "Si28 5.77 4.08 11.01; Si37 3.84 1.35 12.96; Si39 7.69 1.36 12.96; Si46 5.76 2.70 12.90; Si49 5.74 2.69 17.79; O84 6.04 1.22 18.40; H85 6.53 0.61 17.84; O86 4.25 3.22 18.13; H88 3.51 2.74 17.75; O89 6.74 3.83 18.35; H91 7.55 3.54 18.78; F92 5.91 2.59 16.20; H93 5.75 3.62 14.06"}, "run_times": ["relaxations with the learned potential PET-MAD and D3(BJ), 2 runs (85 to 91 atoms): 46 to 390 s each on 8 vCPUs (AMD EPYC).", "search for the lowest product with the learned potential PET-MAD and D3(BJ), 3 runs (88 to 93 atoms): 212 to 696 s each on 16 vCPUs (AMD EPYC).", "search for the step's paths with the learned potential PET-MAD and D3(BJ) (93 atoms): 2,256 s on 16 vCPUs (AMD EPYC).", "starts for a second search with the learned potential PET-MAD and D3(BJ) (93 atoms): 331 s on 8 vCPUs (AMD EPYC).", "searches for saddles and their ends with a learned potential, and not DFT (93 atoms): 35 s on one shared H100.", "single points on a second search's paths with the learned potential PET-MAD and D3(BJ) (93 atoms): 168 s on 4 vCPUs (AMD EPYC).", "first guesses at the step's saddles with the learned potential PET-MAD and D3(BJ) (93 atoms): 291 s on 16 vCPUs (Intel Xeon).", "relaxations with a learned potential, and not DFT (85 atoms): 14 s on one shared H100.", "checks of the proposed structures with the learned potential PET-MAD and D3(BJ) (93 atoms): 82 s on 8 vCPUs (AMD EPYC).", "single points of a molecule or a capped cluster in HSE06-D3(BJ), ωB97M-V, r²SCAN+rVV10, in a triple-zeta basis, in PySCF, 7 runs (2 to 22 atoms): 10 to 251 s each on 8 vCPUs (AMD EPYC, Intel Xeon).", "CCSD(T) of a molecule or a capped cluster in a triple-zeta basis, with MP2 in a quadruple-zeta one, in PySCF, 4 runs (20 to 22 atoms): 522 to 1,118 s each on 16 vCPUs (AMD EPYC, Intel Xeon).", "CCSD(T) of a molecule or a capped cluster in a triple-zeta basis, with MP2 in a quadruple-zeta one, in PySCF, 3 runs (2 to 14 atoms): 10 to 69 s each on 8 vCPUs (AMD EPYC, Intel Xeon)."]}